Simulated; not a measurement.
{"formula": "La2Ni4In5", "space_group": "Fmmm", "property": "electric field gradients and quadrupole couplings", "method": {"name": "r²SCAN", "program": "our DFT code", "known_error": "In our tests on 74 crystals, 83 quadrupole couplings of various elements lay typically 10% from the measured ones, and within 25% four times in five, though small ones can be far off."}, "notes": ["The gradients are for atoms at rest. Vzz is the tensor's principal value of largest size. A coupling is the size of eQVzz/h, for the isotope's tabulated quadrupole moment Q (Stone, IAEA, INDC(NDS)-0833, 2021). A site's number counts its element's sites in the structure's order.", "Spin–orbit coupling is left out, which can move the gradients at and beside In. In our tests it moved some heavy elements' by next to nothing, and Bi's in Bi₂Se₃ by over half.", "The gradient at Ni is less sure than the known error says. In our repeats of gradients over 0.3 × 10²¹ V/m² that passed our other checks, our DFT code's and VASP's sizes differed by over a quarter at 17 of 48 sites of Ni and 12 of 44 of Ir, against 4% of all others."], "caution": "Some of these results are doubtful; see the notes after them.", "structure": {"cell": {"a": 6.002, "b": 10.974, "c": 14.168}, "sites": [["La", "8i", 0, 0, 0.3462], ["Ni", "16m", 0, 0.1166, 0.1472], ["In", "4a", 0, 0, 0], ["In", "8e", 0.25, 0.25, 0], ["In", "8f", 0.25, 0.25, 0.25]], "relaxed_in": "r²SCAN", "starting_structure": "a guess, made by putting other elements into a known structure and scaling its cell"}, "values": {"sites": {"La": {"Vzz_1e21_V_per_m2": -9.8, "asymmetry": 0.31, "isotope": "139La", "quadrupole_coupling_size_MHz": 48.8, "highest_NQR_line_MHz": 10.4}, "Ni": {"Vzz_1e21_V_per_m2": -3.28, "asymmetry": 0.49, "isotope": "61Ni", "quadrupole_coupling_size_MHz": 12.8, "highest_NQR_line_MHz": 6.67}, "In1": {"Vzz_1e21_V_per_m2": -22.6, "asymmetry": 0.3, "Vzz_axis": "along c", "isotope": "115In", "quadrupole_coupling_size_MHz": 423, "highest_NQR_line_MHz": 69.9}, "In2": {"Vzz_1e21_V_per_m2": -1.0, "asymmetry": 0.03, "Vzz_axis": "towards a neighbouring In", "isotope": "115In", "quadrupole_coupling_size_MHz": 18.7, "highest_NQR_line_MHz": 3.12}, "In3": {"Vzz_1e21_V_per_m2": 6.7, "asymmetry": 0.85, "Vzz_axis": "along c", "isotope": "115In", "quadrupole_coupling_size_MHz": 125, "highest_NQR_line_MHz": 19.6}}}, "ground_state": {"method": "r²SCAN", "program": "our DFT code", "energy_above_hull_meV_per_atom": 131, "magnetic_order": "none"}, "notes_on_the_results": {"notes": ["By Löwdin's projections, In1's p orbital along the axis of Vzz holds 0.94 electrons, and the two across it 0.75 each on average; In2's p orbital along the axis of Vzz holds 0.72 electrons, and the two across it 0.75 each on average; In3's p orbital along the axis of Vzz holds 0.75 electrons, and the two across it 0.80 each on average. These counts move charge from anions to cations, so they compare only between sites with like neighbours, and to about 0.03 electron. In our tests an imbalance of under 0.2 electron followed the gradient poorly.", "At La and Ni, a coarser mesh of k-points may change the gradient by up to a quarter, or by 0.04 × 10²¹ V/m² where it is small.", "Where the asymmetry is near 1, Vzz's sign and axis say little.", "The remaining notes are on the crystal's structure and ground state.", "The crystal's relaxation moved far from the starting structure."]}, "run_times": {"this_property": ["Our DFT code, r²SCAN single point with electric field gradients, 2 runs (11 atoms): 16 s (8×8×8 k-mesh) and 25 s (864 k-points) on 16 vCPUs (AMD EPYC).", "Our DFT code, r²SCAN single point (11 atoms, 8×8×8 k-mesh): 16 s on 16 vCPUs (AMD EPYC).", "Together these used 15 vCPU-minutes."]}}